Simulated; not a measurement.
{"formula": "SrIn", "space_group": "Fdd2", "property": "relaxed structure and formation energy", "method": {"name": "r²SCAN", "program": "dft", "known_error": "On alloys and other crystals with few anions or none in our tests, it missed measured formation enthalpies by 0.05 eV per atom and volumes by 1.5% on average."}, "notes": ["A learned potential took the relaxation's first steps, and DFT finished it. No distortion of lower symmetry was looked for, except any that an order of spins or orbitals brings, so the crystal may be unstable against one.", "The hull is built from a list of measured and predicted phases of these elements, in the same method. Most of those were relaxed by a learned potential and then loosely by DFT, which in a few left the potential's cell as it was.", "A label such as Sr1 counts that element's sites, in the structure's order.", "The formation energy is relative to fcc Sr (ferromagnetic in r²SCAN, unlike the real metal; the moments lower it by about 8 meV per atom) and tetragonal In."], "caution": "Some of these results are doubtful; see the notes after them.", "structure": {"cell": {"a": 10.094, "b": 25.946, "c": 8.406}, "sites": [["Sr", "16b", 0.1016, 0.07, 0], ["Sr", "16b", 0.1043, 0.3267, 0.7646], ["In", "16b", 0.1196, 0.2129, 0.962], ["In", "16b", 0.1245, 0.4647, 0.8012]], "relaxed_in": "r²SCAN", "before_relaxation": {"source": "a calculated one from the Materials Project", "space_group": "Fdd2", "cell": {"a": 10.073, "b": 25.983, "c": 8.421}, "sites": [["Sr", "16b", 0.1009, 0.07, 0], ["Sr", "16b", 0.1044, 0.3267, 0.7649], ["In", "16b", 0.1192, 0.213, 0.9616], ["In", "16b", 0.1248, 0.4649, 0.8018]]}}, "values": {"formation_energy_eV_per_atom": -0.564, "energy_above_hull_meV_per_atom": 0, "cohesive_energy_eV_per_atom": 2.66, "band_gap_eV": 0.0, "states_at_fermi_level_per_eV_per_atom": 0.16, "unenhanced_sommerfeld_coefficient_mJ_per_K2_per_mol_of_atoms": 0.39, "density_g_per_cm3": 4.89, "volume_Å3_per_atom": 34.4, "magnetic_order": "none", "dimensions_of_bonding": 3, "is_polar": true, "nearest_neighbours_Å": {"In–In": 3.11, "Sr–In": 3.35}, "neighbours": {"Sr1": "7 In at 3.35 to 3.73 Å and 9 Sr at 4.06 to 4.61 Å", "Sr2": "7 In at 3.39 to 3.60 Å and 4 Sr (1 at 4.06, 1 at 4.11 and 2 at 4.13 Å)", "In1": "3 In (1 at 3.20, 1 at 3.26 and 1 at 3.45 Å) and 7 Sr at 3.35 to 3.72 Å", "In2": "3 In (1 at 3.11, 1 at 3.20 and 1 at 3.45 Å) and 7 Sr at 3.35 to 3.73 Å"}, "lowest_mixture_of_other_formulas": [{"formula": "Sr3In2", "space_group": "C2/c", "share_of_atoms": 0.625, "formation_energy_eV_per_atom": -0.484, "structure_is_by_analogy": true}, {"formula": "SrIn2", "space_group": "P6_3/mmc", "share_of_atoms": 0.375, "formation_energy_eV_per_atom": -0.621, "structure_is_from": "the Materials Project"}], "energy_above_that_mixture_meV_per_atom": -29}, "notes_on_the_results": {"notes": ["The states at the Fermi level are averaged over about 0.1 eV. Its bands overlap so little that this average may be what gives it most of them, so they and the Sommerfeld coefficient are only rough.", "Another structure of this formula, one built by analogy with a form of CaIn, in space group I4/mmm, lies 4 meV per atom above the crystal, which counts as a tie, and its volume is about 4% smaller.", "The relaxed crystal is itself among the listed phases, one from the Materials Project, and the Materials Project or the COD lists a sample in its space group.", "No moments survive from a start with parallel spins.", "It has no gap, as the valence and conduction bands overlap, by at least 0.14 eV.", "Its bands, in r²SCAN, touch or overlap only slightly, and that functional can close a real gap."]}, "run_times": {"relaxation_and_ground_state": ["r²SCAN single point, 2 runs (16 atoms): 26 s (72 k-points, light settings) and 1.7 min (25 k-points, spin-polarised) on 4 vCPUs (Intel Xeon).", "r²SCAN single point, 2 runs (16 atoms): 27 s (72 k-points, spin-polarised, light settings) and 66 s (189 k-points) on 16 vCPUs (Intel Xeon).", "r²SCAN relaxation (16 atoms, 72 k-points, 4 steps): 51 s on 16 vCPUs (Intel Xeon).", "r²SCAN single point with band energies, 3 runs (16 atoms, 96 k-points): from 29 s (bands at 33 k-points) to 75 s (bands at 15 k-points) on 16 vCPUs (Intel Xeon), summing to 2.9 min.", "Together these used 94 vCPU-minutes."]}}